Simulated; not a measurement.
{"formula": "Ta6Co16Si7", "space_group": "Fm-3m", "property": "surface energy and work function", "of": {"face": "(1 1 0)", "terminations": ["2 Co, with 2 Ta at 0.35 Å beneath it as cut", "Ta2Co8Si3, with 2 Co at 1.25 Å beneath it as cut"]}, "method": {"name": "r²SCAN on a slab", "program": "dft", "known_error": "In our r²SCAN tests on four faces of Fe and Ni, work functions were 0.25 to 1.0 eV too low, and Fe's mean surface energy matched measurement; other magnets' are untested."}, "notes": ["The surface stress is rough: in our test on one face of a metal, it went from 0.8 to 1.9 N/m with the mesh and the thickness.", "The moments are sizes, for each element's outermost atoms, however deep those lie. Each is within a sphere whose radius is about 0.4 of its atom's shortest bond, so a change in that bond at the face changes the value by that alone.", "The cut breaks 20.6 Co–Co (2.49 to 2.63 Å), 16.0 Co–Si (2.27 to 2.45 Å), 13.7 Ta–Co (2.71 to 2.72 Å), 9.1 Ta–Si (2.83 Å) and 6.9 Ta–Ta (3.20 Å) bonds per nm², for the two new faces together.", "The slab's two sides differ, so its energy and stress are their means, and any pair of numbers is in the order of the terminations.", "The slab is bare and stoichiometric. A learned potential (PET-OMat) chose its cut and starting positions, from which r²SCAN relaxed it, with its middle held. A reconstruction may have been missed, and no other thickness was tried.", "The values leave out spin–orbit coupling.", "The remaining notes are on the crystal's structure and ground state.", "r²SCAN can give a metal moments that are too large, or that the real one lacks, and can choose the wrong order."], "caution": "Some of these results are doubtful; see the notes after them.", "structure": {"cell": {"a": 11.122}, "sites": [["Ta", "24e", 0.2968, 0, 0], ["Co", "32f", 0.1183, 0.1183, 0.1183], ["Co", "32f", 0.3295, 0.3295, 0.3295], ["Si", "4a", 0, 0, 0], ["Si", "24d", 0, 0.25, 0.25]], "relaxed_in": "r²SCAN", "starting_structure": "a calculated one from the Materials Project", "slab": {"atoms": 87, "thickness_A": 11.8, "surface_cell": {"a": 7.86, "b": 11.12, "gamma": 90.0}}}, "values": {"mean_surface_energy_J_per_m2": 2.64, "work_function_eV": [4.54, 4.57], "mean_tensile_surface_stress_averaged_over_directions_N_per_m": 2.3, "outer_atoms_move_out_from_slab_middle_A": [{"Co": -0.14}, {"Si": {"least": -0.08, "greatest": 0.06}, "Ta": -0.24, "Co": -0.02}], "moment_within_spheres_of_topmost_atoms_μB": [{"Co": 1.24}, {"Co": 1.4}], "their_moment_within_spheres_in_the_crystal_μB": [{"Co": 1.11}, {"Co": 0.99}]}, "ground_state": {"method": "r²SCAN", "program": "dft", "energy_above_hull_meV_per_atom": 0, "magnetic_order": "antiferromagnetic", "kind_of_order_is_decided_in_this_method": false}, "notes_on_the_results": {"notes": ["The slab was started in the crystal's magnetic order, and no other was tried, but the spins of some Co atoms near a face turned over.", "The remaining notes are on the crystal's structure and ground state.", "The magnetic order is undecided, since the lowest states are too close to rank with confidence."]}, "run_times": {"this_property": ["The learned potential PET-OMat, first guess at the structure, which DFT may not use (29 atoms): 8 s on 4 vCPUs (AMD EPYC).", "The learned potential PET-OMat, screening and relaxations of candidate slabs, 3 runs (at most 96 atoms): from 52 s (1 face) to 75 s (3 faces) on 16 vCPUs (AMD EPYC), summing to 3.0 min.", "r²SCAN relaxation in a fixed cell (87 atoms, 20 k-points, spin-polarised, cell with vacuum, 6 steps): 26 s on one H100 GPU.", "r²SCAN relaxation in a fixed cell, 4 runs (58 atoms, 25 k-points, spin-polarised, cell with vacuum): from 4.8 min (7 steps) to 6.8 min (6 steps) on 16 vCPUs (Intel Xeon), summing to 23 min.", "r²SCAN single point (87 atoms, 35 k-points, spin-polarised, cell with vacuum): 14 s on one H100 GPU.", "r²SCAN single point, 6 runs (spin-polarised): from 2.5 min (58 atoms, 49 k-points, cell with vacuum) to 6.8 min (29 atoms, 588 k-points) on 16 vCPUs, summing to 27 min.", "r²SCAN single point (58 atoms, 49 k-points, spin-polarised, cell with vacuum): 7.6 min on 4 vCPUs (Intel Xeon 6975P-C).", "Together these used 15 vCPU-hours and 40 s of an H100.", "These runs were for 5 cuts of its faces together."]}}